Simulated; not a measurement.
{"formula": "AgI", "space_group": "P6_3mc", "property": "the elastic constants, and the bulk, shear and Young's moduli", "method": {"name": "small strains, starting from the crystal as relaxed in revTPSS", "program": "VASP 6.6.1", "run_in": "revTPSS", "as_run": ["VASP strained the relaxed crystal, in revTPSS."], "in_general": "The cell is strained slightly along each independent direction, its atoms are relaxed, and the elastic constants are read from the stresses, in the ground state's own method and magnetic order. The moduli are Hill's means for a dense polycrystal at 0 K. They say how a perfect crystal gives at first, and nothing of when it yields or breaks. Our DFT code, VASP or ABINIT gives the forces and stresses, and our own scripts fit the constants to them. Outside our DFT code they also relax the atoms, and they correct VASP's stress for its cutoff."}, "notes": ["VASP strained the relaxed crystal, in revTPSS."], "values": {"bulk_modulus_in_GPa": 27, "shear_modulus_in_GPa": 5, "Young's_modulus_in_GPa": 14}, "structure": {"cell": {"a": 4.649, "c": 7.541}, "sites": [["Ag", "2b", "1/3", "2/3", 0], ["I", "2b", "1/3", "2/3", 0.3774]], "relaxed_in": "revTPSS", "starting_structure": "a measured one from the Crystallography Open Database"}, "notes_on_the_results": {"notes": ["Elastic constants in GPa (atoms relaxed under strains of about 1%, x along a and y in the plane of a and b): C₁₁ = 34.1, C₁₂ = 25.1, C₁₃ = 22.3, C₃₃ = 37.5, C₄₄ = 4.1.", "A polycrystal, by Hill's mean: bulk modulus 27.2 GPa, shear modulus 4.8 GPa, Young's modulus 13.7 GPa, Poisson's ratio 0.42."]}, "run_times": {"this_calculation": ["The learned potential PET-OMat, finite-difference Hessian to precondition DFT's relaxation, 5 runs (4 atoms): 9 to 10 s each on 4 vCPUs (AMD EPYC), summing to 48 s.", "VASP, revTPSS relaxation in a fixed cell for the elastic constants, 3 runs (4 atoms, 196 k-points): from 97 s (1 step) to 3.8 min (3 steps) on 4 vCPUs (AMD EPYC), summing to 8.2 min.", "VASP, revTPSS relaxation in a fixed cell for the elastic constants, 2 runs (4 atoms, 196 k-points, 4 steps): 2.8 to 2.9 min each on 16 vCPUs.", "Together these used 2.1 vCPU-hours."]}}